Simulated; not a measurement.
{"formula": "Th11Ru12C18", "space_group": "I-43m", "property": "relaxed structure and formation energy", "method": {"name": "r²SCAN", "program": "our DFT code", "known_error": "On alloys and other crystals with few anions or none in our tests, it missed measured formation enthalpies by 0.05 eV per atom and volumes by 1.5% on average. Its competing phases and elements may have used any of our builds. Put on one zero, their energies agreed within 0.13 meV per atom in nine of ten, but about one magnetic run in fifty ended in another state."}, "notes": ["A learned potential took the relaxation's first steps, and DFT finished it. No distortion of lower symmetry was looked for, except any that an order of spins or orbitals brings, so the crystal may be unstable against one.", "The values with spin–orbit coupling rest on a further run, with no atom moved. All the others leave it out. In our tests on ThN and ThTe, the coupling raised the formation energy by 0.01 eV per atom in our DFT code, but by 0.06 and 0.03 in VASP.", "The hull is built from a list of measured and predicted phases of these elements, in the same method. Most of those were relaxed by a learned potential and then loosely by DFT, which in a few left the potential's cell as it was.", "In our tests the cohesive energies of 22 transition metals missed by 0.4 eV per atom on average, and a compound carries its elements' errors in proportion.", "In our tests the cohesive energies of Th to Cm missed by up to 1 eV per atom.", "The states at the Fermi level are averaged over about 0.1 eV.", "A label such as Th1 counts that element's sites, in the structure's order.", "Our list of phases has no other structure of this formula, so none was compared.", "Thorium has no stable isotope, so this crystal is radioactive."], "structure": {"cell": {"a": 10.8}, "sites": [["Th", "2a", 0, 0, 0], ["Th", "8c", 0.2028, 0.2028, 0.2028], ["Th", "12d", 0.25, 0.5, 0], ["Ru", "24g", 0.0847, 0.0847, 0.7168], ["C", "12e", 0.4346, 0, 0], ["C", "24g", 0.2387, 0.2387, 0.4518]], "relaxed_in": "r²SCAN", "before_relaxation": {"source": "a measured one from the Crystallography Open Database", "space_group": "I-43m", "cell": {"a": 10.764}, "sites": [["Th", "2a", 0, 0, 0], ["Th", "8c", 0.203, 0.203, 0.203], ["Th", "12d", 0.25, 0.5, 0], ["Ru", "24g", 0.0857, 0.0857, 0.7207], ["C", "12e", 0.44, 0, 0], ["C", "24g", 0.235, 0.235, 0.452]]}}, "values": {"formation_energy_eV_per_atom": -0.386, "energy_above_hull_meV_per_atom": 0, "cohesive_energy_eV_per_atom": 7.17, "band_gap_eV": 0.0, "states_at_fermi_level_per_eV_per_atom": 0.34, "unenhanced_sommerfeld_coefficient_mJ_per_K2_per_mol_of_atoms": 0.81, "density_g_per_cm3": 10.5, "volume_Å3_per_atom": 15.36, "magnetic_order": "none", "formation_energy_with_spin_orbit_eV_per_atom": -0.386, "band_gap_with_spin_orbit_eV": 0.0, "states_at_fermi_level_with_spin_orbit_per_eV_per_atom": 0.34, "dimensions_of_bonding": 3, "is_polar": false, "nearest_neighbours_Å": {"C–C": 1.41, "Ru–C": 1.96, "Th–C": 2.63, "Th–Ru": 3.08}, "neighbours": {"Th1": "12 Ru at 3.32 Å and 4 Th at 3.79 Å", "Th2": "6 C (3 at 2.75 and 3 at 2.85 Å), 9 Ru (3 at 3.25 and 6 at 3.47 Å) and 7 Th (1 at 3.79 and 6 at 3.92 Å)", "Th3": "8 C (4 at 2.63 and 4 at 2.79 Å), 4 Ru at 3.08 Å and 8 Th (4 at 3.82 and 4 at 3.92 Å)", "Ru": "3 C (2 at 1.96 and 1 at 2.09 Å), 3 Ru (1 at 2.59 and 2 at 3.03 Å) and 6 Th at 3.08 to 3.47 Å", "C1": "1 C at 1.41 Å, 2 Ru at 2.09 Å and 4 Th at 2.79 Å", "C2": "2 Ru at 1.96 Å (101° apart) and 4 Th (2 at 2.63, 1 at 2.75 and 1 at 2.85 Å)"}, "lowest_mixture_of_other_formulas": [{"formula": "ThC2", "space_group": "C2/c", "share_of_atoms": 0.512, "formation_energy_eV_per_atom": -0.393, "structure_is_from": "the Materials Project"}, {"formula": "ThRu3C", "space_group": "Pm-3m", "share_of_atoms": 0.488, "formation_energy_eV_per_atom": -0.301, "structure_is_from": "the Materials Project"}], "energy_above_that_mixture_meV_per_atom": -37}, "measured": ["Measured at an unlisted temperature: a = 10.764 Å (Kristallografiya 35, 487, 1990; COD 1534487). The relaxed volume is 1.0% larger. In the measured cell, the relaxed fractional coordinates put every atom within 0.06 Å of its measured place. One C atom's nearest C in the measured crystal lies at 1.29 Å, and in the relaxed one those two lie 1.41 Å apart. Either the calculation or the measurement may be at fault, since published coordinates are often much less sure than the cell.", "Measured: volume 15.21 Å³/atom (diffraction)."], "notes_on_the_results": {"notes": ["Through its 6 C, Th2 shares edges with 6 Th and 3 Ru, and corners with 6 Th (Th–C–Th 173°) and 6 Ru. Through its 8 C, Th3 shares faces with 4 Th, edges with 6 Th and 4 Ru, and corners with 8 Ru. Through its 3 C, Ru shares edges with 3 Th, and corners with 6 Th and 3 Ru (Ru–C–Ru 77 to 101°).", "The formation energy is relative to fcc Th, hcp Ru and graphite.", "The relaxed crystal is itself among the listed phases, one from the Materials Project, and the Materials Project or the COD lists a sample in its space group.", "No lower state came from starting with parallel spins."]}, "run_times": {"relaxation_and_ground_state": ["The learned potential PET-MAD, first guess at the structure, which DFT may not use (41 atoms): 19 s on 4 vCPUs (AMD EPYC).", "Our DFT code, r²SCAN single point, 2 runs (41 atoms): 23 s (4×4×4 k-mesh, light settings) and 41 s (3×3×3 k-mesh, spin-polarised) on 4 vCPUs (AMD EPYC).", "Our DFT code, r²SCAN single point, 3 runs (41 atoms): from 22 s to 28 s (both of those: 4×4×4 k-mesh, spin-polarised, light settings) on 16 vCPUs, summing to 76 s.", "Our DFT code, r²SCAN relaxation (41 atoms, 4×4×4 k-mesh, 7 steps): 83 s on 16 vCPUs (Intel Xeon).", "Our DFT code, r²SCAN single point with band energies (41 atoms, 5×5×5 k-mesh, bands at 32 k-points): 1.8 min on 16 vCPUs (Intel Xeon).", "Our DFT code, r²SCAN single point with density of states (41 atoms, 3×3×3 k-mesh, 6×6×6 k-mesh for the density of states): 22 s on 16 vCPUs (Intel Xeon).", "Our DFT code, r²SCAN+SOC single point with density of states (41 atoms, 3×3×3 k-mesh, 6×6×6 k-mesh for the density of states): 1.9 min on 16 vCPUs (Intel Xeon).", "Together these used 1.9 vCPU-hours."]}}